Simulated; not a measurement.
{"formula": "La11Ni4Zn9", "space_group": "Cmmm", "property": "magnetic ground state among collinear orders", "method": {"name": "r²SCAN", "program": "dft", "known_error": "On metals with no moment on V to Ni or in an f shell in our tests, it told rightly whether a magnet has a net moment or is an antiferromagnet in 4 of 7, gave moments to 7 of 18 that have no magnetic order, and made weak magnets' moments several times too large. Its competing phases and elements may have used any of our builds. Put on one zero, their energies agreed within 0.13 meV per atom in nine of ten, but about one magnetic run in fifty ended in another state."}, "notes": ["The moments are spins alone, and a site's is that within a sphere whose radius is about 0.4 of its atom's shortest bond.", "A label such as La1 counts that element's sites, in the structure's order.", "The polarisation is averaged over about 0.1 eV."], "caution": "Some of these results are doubtful; see the notes after them.", "structure": {"cell": {"a": 14.313, "b": 21.541, "c": 3.735}, "sites": [["La", "2a", 0, 0, 0], ["La", "4g", 0.3068, 0, 0], ["La", "4i", 0, 0.1686, 0], ["La", "4i", 0, 0.3752, 0], ["La", "8p", 0.2405, 0.1715, 0], ["Ni", "8q", 0.1554, 0.3954, 0.5], ["Zn", "2c", 0.5, 0, 0.5], ["Zn", "8q", 0.098, 0.2708, 0.5], ["Zn", "8q", 0.1503, 0.068, 0.5]], "relaxed_in": "r²SCAN", "starting_structure": "a calculated one from the Alexandria database"}, "values": {"magnetic_order": "ferromagnetic", "kind_of_order_is_decided_in_this_method": false, "net_moment_μB_per_formula_unit": 0.59, "magnetisation_T": 0.012, "site_moments_μB": {"La1": 0.06, "La3": 0.09}, "spin_polarisation_at_fermi_level_percent": 4, "list_of_orders": [{"order": "parallel spins", "energy_meV_per_magnetic_atom": 0}, {"order": "no moments", "energy_meV_per_magnetic_atom": 2.7}]}, "ground_state": {"method": "r²SCAN", "program": "dft", "energy_above_hull_meV_per_atom": 0}, "notes_on_the_results": {"notes": ["By their coarse meshes of k-points, the list's energies can be several meV off.", "The magnetic order is undecided, since the lowest states are too close to rank with confidence. One of them has no moments, and the values are for another. DFT often gives a metal weak moments that the real one lacks, so this one's may not be real.", "No state is clearly lower than this one, of those found from eight collinear starts. The list's distances and energies, per magnetic atom, are from rougher runs with fewer k-points, on the structure relaxed from parallel spins. With the full k-points, and relaxed only where that promised a gain, the best other state lies 2.6 meV per magnetic atom higher. One rougher run, whose opposed spins are slight within the atomic spheres, ended 1.8 meV per magnetic atom below parallel spins, and isn't counted among the other states. The atoms that count as magnetic here are 3/11 of the La."]}}